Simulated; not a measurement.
{"formula": "ScZr2Ni4Si4", "space_group": "Immm", "property": "surface energy and work function", "of": {"face": "(0 0 1)", "terminations": ["ScSi2, with Zr at 1.61 Å beneath it as cut", "Zr, with 2 Ni at 0.64 Å beneath it as cut"]}, "method": {"name": "r²SCAN on a slab", "program": "dft", "known_error": "In our r²SCAN tests, work functions were 0.2 eV too low on average and up to 0.7 (37 faces of 16 crystals), and five elements' mean surface energies within 21% of measurement; compounds' are untested."}, "notes": ["The slab has no spin, so any moment that Ni would take up at the face is left out.", "The surface stress is rough: in our test on one face of a metal, it went from 0.8 to 1.9 N/m with the mesh and the thickness.", "The cut breaks 16.3 Sc–Ni (3.22 Å), 16.3 Zr–Si (2.80 Å), 8.1 Ni–Si (2.35 Å), 8.1 Sc–Zr (3.57 Å), 4.1 Sc–Si (2.73 Å) and 4.1 Zr–Zr (3.22 Å) bonds per nm², for the two new faces together.", "The slab's two sides differ, so its energy and stress are their means, and any pair of numbers is in the order of the terminations.", "The slab is bare and stoichiometric. A learned potential (PET-OMat) chose its cut and starting positions, from which r²SCAN relaxed it, with its middle held. A reconstruction may have been missed, and no other thickness was tried."], "structure": {"cell": {"a": 3.857, "b": 6.379, "c": 12.7}, "sites": [["Sc", "2a", 0, 0, 0], ["Zr", "4j", 0.5, 0, 0.3733], ["Ni", "8l", 0, 0.301, 0.3232], ["Si", "4h", 0, 0.193, 0.5], ["Si", "4i", 0, 0, 0.2146]], "relaxed_in": "r²SCAN", "starting_structure": "a calculated one from the Open Quantum Materials Database", "slab": {"atoms": 22, "thickness_A": 12.7, "surface_cell": {"a": 3.86, "b": 6.38, "gamma": 90.0}}}, "values": {"mean_surface_energy_J_per_m2": 1.99, "work_function_eV": [4.25, 3.28], "mean_tensile_surface_stress_averaged_over_directions_N_per_m": 2.2, "outer_atoms_move_out_from_slab_middle_A": [{"Sc": 0.02, "Si": -0.02}, {"Zr": -0.11}]}, "ground_state": {"method": "r²SCAN", "program": "dft", "energy_above_hull_meV_per_atom": 11, "magnetic_order": "none"}, "run_times": {"this_property": ["The learned potential PET-OMat, first guess at the structure, which DFT may not use (11 atoms): 10 s on 4 vCPUs (Intel Xeon).", "The learned potential PET-OMat, screening and relaxations of candidate slabs, 3 runs (at most 112 atoms): from 41 s (1 face) to 3.6 min (13 faces) on 16 vCPUs, summing to 5.9 min.", "r²SCAN relaxation in a fixed cell, 3 runs (cell with vacuum, 5 steps): from 27 s (22 atoms, 60 k-points) to 73 s (55 atoms, 20 k-points) on 16 vCPUs (AMD EPYC), summing to 2.6 min.", "r²SCAN single point, 6 runs: from 25 s (22 atoms, 126 k-points, cell with vacuum) to 1.7 min (55 atoms, 48 k-points, cell with vacuum) on 16 vCPUs (AMD EPYC), summing to 5.2 min.", "Together these used 3.7 vCPU-hours.", "These runs were for 3 cuts of its faces together."]}}